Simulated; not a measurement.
{"formula": "Sr2MnO3Cl", "space_group": "P4/nmm", "property": "Bader charges", "method": {"name": "r²SCAN+U (U = 1.7 eV on Mn), with Bader's analysis of the density", "program": "our DFT code", "known_error": "In our tests on over 100 crystals, our DFT code's and VASP's mean charges of an element differed by 0.01 e in the median, and by about 0.3 e at most, in perchlorates, where our DFT code's match a calculation with all the electrons."}, "notes": ["Sites are numbered by element in the order of the structure's list, and are given only where an element's atoms differ by 0.05 e or more.", "A Bader charge is not an oxidation state: in a salt it's usually smaller, and in an alloy it also counts how the atoms share the space.", "Our own script averages the atoms' charges, and gives any maximum of the density on a bond between two like atoms of a non-metal or metalloid to those atoms.", "Electrons between the atoms, as in an electride, count as an atom's unless the density has a maximum there.", "The remaining notes are on the crystal's structure and ground state.", "r²SCAN+U can choose the wrong magnetic order, or give one to a crystal that really has none."], "caution": "The crystal's structure or ground state is in some doubt; see the notes after the results.", "values": {"mean_charges_e": {"Sr": 1.59, "Mn": 1.74, "O": -1.37, "Cl": -0.82}, "charges_of_unlike_sites_e": {"O1": -1.44, "O2": -1.33}, "mean_basin_volumes_Å3": {"Sr": 16.4, "Mn": 8.3, "O": 13.8, "Cl": 27.7}}, "structure": {"origin_choice": 2, "cell": {"a": 3.874, "c": 14.71}, "sites": [["Sr", "2c", 0.25, 0.25, 0.0913], ["Sr", "2c", 0.25, 0.25, 0.3415], ["Mn", "2c", 0.25, 0.25, 0.79], ["O", "2c", 0.25, 0.25, 0.9256], ["O", "4f", 0.75, 0.25, 0.2297], ["Cl", "2c", 0.25, 0.25, 0.5767]], "relaxed_in": "r²SCAN+U (U = 1.7 eV on Mn)", "starting_structure": "a measured one from the Crystallography Open Database"}, "ground_state": {"method": "r²SCAN+U", "program": "our DFT code", "energy_above_hull_meV_per_atom": 3, "magnetic_order": "ferromagnetic", "kind_of_order_is_decided_in_this_method": false}, "notes_on_the_results": {"notes": ["The remaining notes are on the crystal's structure and ground state.", "The magnetic order is undecided, since the lowest states are too close to rank with confidence.", "The Mn ions lie on a symmetry axis and, by a rough count from the net moment, may have their d level partly filled, and no run started from a Jahn–Teller distortion that alternates from ion to ion. So r²SCAN+U could have missed a gap that needs such a distortion, or an order of the orbitals or charges.", "The crystal comes out as a metal with its U, which suits insulators: a U favours moments, and an order of charges or orbitals that would open a gap can be missed."]}, "run_times": {"this_property": ["Our DFT code, r²SCAN+U single point with Bader charges (14 atoms, 800 k-points, spin-polarised): 50 s on 16 vCPUs (AMD EPYC)."]}}